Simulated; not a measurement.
{"formula": "BaAu2SnS4", "space_group": "C222_1", "property": "doping limits", "method": {"name": "r²SCAN+rVV10 supercells of the charged native defects, at one k-point, corrected for their size, and set against HSE06's band edges", "program": "VASP 6.6.1, with our DFT code for the band edges and the permittivity, and pydefect 0.10.1 for the correction", "known_error": "Where two crystals' limits differed by 0.75 eV or more, the one with the lower value had reached the higher measured carrier density in 26 of 26 p-type pairs, mostly against three oxides, and 36 of 47 n-type ones, and in wide gaps the limits can be too hopeful by 0.7 eV or more."}, "notes": ["The limits are from vacancies of Ba, Au, Sn and S; interstitial Ba, Au, Sn and S; the antisites S on Ba, S on Au, S on Sn, Ba on S, Ba on Au, Au on S, Au on Ba, Sn on Ba, Sn on Au, Ba on Sn, Au on Sn and Sn on S. Net charges are in brackets, with any spin. With its electrons paired, each is taken at its usual charges, or, if it has none, at growing charges of both signs, up to one that is too great for it, and beyond 4 only as far as its ions' full charges lead. Unpaired electrons are tried where one of those states has a level for them. A listed state needn't be the defect's stable one anywhere in the gap, and at a high charge may include carriers that the host traps beside it. The supercell has 48 atoms, and its images lie 11.0 Å apart. There, at one mean-value k-point, away from Γ, VASP relaxed 109 defect structures with PBEsol, and then, with r²SCAN+rVV10, each defect's best at each charge that it held. A relaxation stops, often at its first step in the second functional, once it is predicted to gain under 4 meV more in the first or 8 meV in the second, and that gain is counted. One that runs out of steps may have up to 50 meV left. The size correction (after Kumagai and Oba) uses a static permittivity of 9.9 to 13.0 by axis.", "A limit is the Fermi level at which the first of these native defects costs nothing, and says nothing of whether a dopant dissolves or is shallow."], "caution": "The crystal's structure or ground state is in some doubt; see the notes after the results.", "values": {"host_band_gap_eV": 1.48, "p_type_limit_above_valence_band_eV": -0.79, "n_type_limit_below_conduction_band_eV": 0.35, "growth_for_these_limits": "the best for each doping"}, "structure": {"cell": {"a": 6.709, "b": 10.991, "c": 10.955}, "sites": [["Ba", "4b", 0, 0.2201, 0.25], ["Au", "8c", 0.003, 0.0932, 0.5971], ["Sn", "4a", 0.499, 0, 0], ["S", "8c", 0.2152, 0.3222, 0.0055], ["S", "8c", 0.2137, 0.4885, 0.3202]], "relaxed_in": "r²SCAN+rVV10", "starting_structure": "a calculated one from the Open Quantum Materials Database"}, "ground_state": {"method": "r²SCAN+rVV10", "program": "our DFT code", "energy_above_hull_meV_per_atom": 0, "magnetic_order": "none"}, "notes_on_the_results": {"notes": ["Aligned by the mean electrostatic potential, HSE06's valence-band top lies 0.28 eV below r²SCAN+rVV10's, and its conduction-band bottom 0.22 eV above r²SCAN+rVV10's, whose gap is 0.98 eV with the supercell's settings. These values leave out spin–orbit coupling, which narrows the ground state's gap by 0.08 eV. The chemical potentials are bounded by the crystal's competing phases, calculated in our DFT code with r²SCAN+rVV10 at 0 K. Any lower form of its own formula is ignored.", "p-type limit: −0.79 eV, counted from the valence-band top into the gap, and so inside the band. Only with the Fermi level there would interstitial Au (+) cost nothing. This is in the growth that favours p-type doping most, with chemical potentials, counted from the elements at 0 K, of −5.21 eV for Ba, −0.09 eV for Au, −1.38 eV for Sn and −0.09 eV for S, in equilibrium with solid AuS from our own calculations, solid BaSnS₃ from the Materials Project and solid SnS₂ from the Materials Project. The limit depends on how stable solid AuS really is, for which only a predicted structure was used.", "In that growth, with the Fermi level at the valence-band top, the formation energies, in the order in which the donors would pin it, are 0.79 eV for interstitial Au (+), 1.66 eV for interstitial Sn (2+), 2.58 eV for Sn on Au (3+), 1.84 eV for Sn on Au (2+, spin 1/2), 1.88 eV for interstitial Ba (2+), 5.05 eV for Ba on S (4+), 1.31 eV for Sn on Au (+), 1.42 eV for Ba on Au (+), 2.89 eV for S on Sn (2+), 1.51 eV for Au on S (+), 4.78 eV for Ba on S (3+, spin 1/2), 3.20 eV for Ba on S (2+), 1.67 eV for S on Au (+), 2.20 eV for interstitial Sn (+, spin 1/2) and 2.24 eV for S on Sn (+, spin 1/2). Where a defect costs more at a greater charge, by these energies it never takes that charge with the Fermi level in the gap. Interstitial Au (+) has 1 S at 2.42 Å and 2 Au at 2.75 to 2.84 Å.", "n-type limit: 0.35 eV, counted from the conduction-band bottom into the gap. With the Fermi level there, the Au vacancy (−) costs nothing. This is in the growth that favours n-type doping most, with chemical potentials, counted from the elements at 0 K, of −4.82 eV for Ba, 0.00 eV for Au, −1.25 eV for Sn and −0.26 eV for S, in equilibrium with elemental Au, solid BaSnS₃ from the Materials Project and solid Ba₂SnS₄ from the Materials Project.", "In that growth, with the Fermi level at the conduction-band bottom, the formation energies, in the order in which the acceptors would pin it, are −0.35 eV for the Au vacancy (−), −0.17 eV for the Ba vacancy (2−), 0.24 eV for Au on Sn (3−), 0.17 eV for interstitial S (2−), 0.51 eV for the Sn vacancy (4−), 0.33 eV for Au on Sn (2−, spin 1/2), 0.79 eV for interstitial S (3−, spin 1/2), 0.86 eV for the Sn vacancy (3−, spin 1/2), 1.15 eV for S on Ba (4−), 0.60 eV for Ba on Sn (2−), 0.94 eV for S on Au (3−), 1.60 eV for the Sn vacancy (5−, spin 1/2), 0.91 eV for the S vacancy (2−), 0.46 eV for S on Au (−), 0.98 eV for S on Au (2−, spin 1/2), 0.50 eV for interstitial S (−, spin 1/2), 1.10 eV for S on Ba (2−), 1.84 eV for Au on S (3−), 0.80 eV for Au on Sn (−), 1.84 eV for Au on S (2−, spin 1/2), 1.15 eV for Au on Ba (−), 1.21 eV for the S vacancy (−, spin 1/2), 1.28 eV for Au on S (−), 3.14 eV for Sn on S (2−), 1.99 eV for S on Ba (−, spin 1/2) and 3.15 eV for Sn on S (−, spin 1/2). Where a defect costs more at a greater charge, by these energies it never takes that charge with the Fermi level in the gap. For Ba on S (2−), Ba on S (4−) and a lower form of Au on S (3−) there is only a rough estimate from PBEsol, by which each would pin the Fermi level later. Around the Au vacancy (−), its 2 nearest S (at first 2.33 Å away) move by up to 0.1 Å outwards and 0.1 Å inwards.", "The S vacancy (2+), the S vacancy (+), interstitial Au (3+), interstitial Au (2+), interstitial Sn (4+), interstitial Sn (3+), S on Ba (2+), S on Ba (+), S on Au (3+), S on Au (2+), Au on S (3+), Au on S (2+), Au on Ba (+), Sn on Ba (2+) and Sn on Ba (+) are left out, since each doesn't hold that charge here, and takes electrons from the valence band or from distant atoms. Whether a defect holds a charge was tested only in PBEsol or r²SCAN, so a state that is left out might be held with the Fermi level between r²SCAN's band edge and HSE06's. The p-type limit lies beyond r²SCAN's own band edge, so such a state could pin the Fermi level sooner. A hole or an electron in a wide orbital that is made of a band's own states is taken to move with that band's edge from r²SCAN to HSE06. The formation energies above include that change, which is 0.55 eV for S on Au (+), 1.11 eV for S on Sn (2+), 0.55 eV for S on Sn (+, spin 1/2), 0.55 eV for Sn on Au (3+), 0.28 eV for Sn on Au (2+, spin 1/2), 0.22 eV for the Sn vacancy (5−, spin 1/2) and 0.22 eV for Au on S (2−, spin 1/2). Far inside a band, a charge state that wasn't calculated can form first. So may one that the defect doesn't hold at the band's edge. Such a limit can therefore be too hopeful, by up to about 1 eV.", "The remaining notes are on the crystal's structure and ground state.", "At its size, the gap in r²SCAN+rVV10 is typically 20 to 40% too narrow, by our tests, and can be under half the real one."]}, "run_times": {"this_property": ["Our DFT code, r²SCAN single point, 2 runs (16 atoms): 16 s (32 k-points) and 35 s (108 k-points) on 4 vCPUs (AMD EPYC).", "Our DFT code, r²SCAN single point with band energies (16 atoms, 32 k-points, bands at 54 k-points): 18 s on 16 vCPUs (AMD EPYC).", "Our DFT code, r²SCAN single point with band energies, 2 runs (16 atoms): 30 s (63 k-points, bands at 4 k-points) and 47 s (32 k-points, bands at 8 k-points) on 4 vCPUs.", "Our DFT code, HSE06 single point with band energies (16 atoms, 63 k-points, bands at 1 k-point): 1.9 min on 32 vCPUs (AMD EPYC).", "Our DFT code, r²SCAN DFPT Γ-point phonons, permittivity and Born charges with their ground state (16 atoms, 75 k-points, further k-points of its own for the field's response): 2.8 min on 16 vCPUs (AMD EPYC).", "pydefect, finite-size charge corrections, 150 runs: 2 to 5 s each on 4 vCPUs, summing to 6.4 min.", "Its runs, timed or not, include those on the perfect crystal, and any on an element, but not those behind its hull of competing phases."]}}